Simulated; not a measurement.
{"material": "Pm-3m TaIr₃(110) on Pm-3m HfRu(110)", "family": "joints between two conductors", "design": {"substrate": "HfRu", "film": "TaIr3", "fit": 1}, "method": "One abrupt interface between two stoichiometric slabs in vacuum, at 0 K, with the film strained to the substrate. Indices are on the axes of each space group's standard setting. Each crystal was relaxed beforehand in r²SCAN+rVV10 in VASP. The learned potential PET-MAD ranked its faces and endings, and with D3 chose the arrangement, and but for magnetic metals and some other magnets set the film's thinning and inner displacements and each slab's far face, which DFT holds as they are. r²SCAN+rVV10 in our DFT code (PAW, 480 eV, dipole correction) relaxed up to 6 Å on each side of the interface, and the same atoms of each slab alone, for up to three pairs of endings. The values are those of the pair with the highest work of separation less the cost of its two cuts, which is the potential's less what the bare slabs gain in DFT.", "check_against_measurements": {"summary": "The works were compared with published values for 30 pairs. The 6 pairs of solid elements, whose values rest on estimated surface energies, were 0.27 J/m² off (root mean square), but the 24 of a metal on a carbide, nitride or boride, mostly measured as liquid drops and then raised by 28% (the median by which the solid metals' calculated surface energies exceed their liquids' measured surface tensions), were 1.3 J/m² too high on average, and their differences hardly beat predicting none (1.15 against 1.26 J/m²). The work functions of 41 faces, nearly all of elements, were 0.31 eV off, and 0.11 eV too low on average. Works between other compounds, and the distance, are unchecked. About a fifth of the library was added after this comparison: most of its magnets, ordered alloys and semimetals, every crystal of over 24 atoms, and those with Pr, Nd or a noble gas.", "properties": {"work of separation": {"bar": "missed, with an error in a change of 1.18 J/m², against a bar of 0.45 and 1.44 for predicting no change", "least_change_taken_as_resolved": "1.45 J/m²"}, "contact potential": {"bar": "missed, with an error in a change of 0.41 eV, against a bar of 0.30 and 0.82 for predicting no change", "least_change_taken_as_resolved": "0.45 eV"}}}, "warnings": ["Nothing tests whether the two crystals would react, or whether this interface could be grown. Other faces, endings or oxygen contents can give very different values."], "substrate": {"formula": "HfRu", "space_group": "Pm-3m", "lattice_lengths_A": [3.219, 3.219, 3.219], "face": "(110)", "cells_in_the_ending": 1, "outer_planes_before_relaxing": "HfRu, HfRu at 2.3 Å", "bare_work_function_eV": 4.48}, "film": {"formula": "TaIr3", "space_group": "Pm-3m", "lattice_lengths_A": [3.886, 3.886, 3.886], "face": "(110)", "cells_in_the_ending": 1, "outer_planes_before_relaxing": "Ir₂, TaIr at 1.4 Å, Ir₂ at 2.7 Å", "note": "The lattice lengths are the unstrained crystal's, and the bare levels the strained film's.", "bare_work_function_eV": 4.55}, "fit": "2 cells of TaIr₃(110) on 3 of HfRu(110), with [1-10] along [1-11], in 44.0 Å² and 76 atoms; the film is strained by +1.5% and +1.5% in the plane and −0.5% along its normal", "values": {"work_of_separation_J_per_m2": 5.19, "shortest_distance_across_A": 2.56, "contact_potential_eV": 0.06}, "standard_errors": {}, "definitions": {"work_of_separation_J_per_m2": "The energy to part the interface into two relaxed slabs, with the film still strained.", "shortest_distance_across_A": "The shortest distance between an atom of the substrate and one of the film.", "contact_potential_eV": "The film's work function less the substrate's, on the bare faces that join."}, "search": ["the learned potential PET-MAD, with D3's dispersion, relaxed 32 placings of 2 pairs of endings, and has a work of separation of 5.33 J/m² for this one", "HfRu ends, before relaxing and in one cell of its face, in HfRu, HfRu at 2.3 Å", "TaIr₃ ends, before relaxing and in one cell of its face, in Ir₂, TaIr at 1.4 Å, Ir₂ at 2.7 Å"], "other_endings": ["in the same DFT with TaIr₃ ending in TaIr, Ir₂ at 1.4 Å, TaIr at 2.7 Å, which ranks 1.14 J/m² behind: contact potential −0.39 eV and work of separation 4.04 J/m² (its joined cell's furthest atom, of Hf, moved 0.32 Å)"], "bonding": "shortest distance across 2.56 Å (Ir–Ru, the film's atom first); contacts within 1.17 times their covalent radii and 0.7 Å of both atoms' shortest: Ir–Ru 13.6 per nm² at 2.56–3.04 Å, Ir–Hf 13.6 per nm² at 2.57–2.87 Å", "structure": {"cell_A": [[3.219, 4.553, 0.0], [-6.439, 4.553, 0.0], [0.0, 0.0, 40.32]], "symbols": "Hf Ru Hf Ru Hf Ru Hf Ru Hf Ru Hf Ru Hf Ru Hf Ru Hf Ru Hf Ru Hf Ru Hf Ru Hf Ru Hf Ru Hf Ru Hf Ru Hf Ru Hf Ru Ta Ir Ir Ir Ta Ir Ir Ir Ta Ir Ir Ir Ta Ir Ir Ir Ta Ir Ir Ir Ta Ir Ir Ir Ta Ir Ir Ir Ta Ir Ir Ir Ta Ir Ir Ir Ta Ir Ir Ir", "substrate_atoms": 36, "positions_from_the_learned_potential_A": [[-3.21, 6.83, 7.31], [-1.6, 4.55, 7.54], [-3.22, 4.55, 9.61], [-1.61, 6.83, 9.66], [-3.22, 6.83, 11.94], [-1.61, 4.55, 11.94], [-3.22, 4.55, 14.21], [-1.61, 6.83, 14.2], [-3.25, 6.84, 16.5], [-1.6, 4.56, 16.43], [-3.23, 4.42, 18.73], [-1.72, 6.76, 18.58], [0.01, 2.28, 7.31], [-4.82, 4.55, 7.54], [-6.44, 4.55, 9.61], [-4.83, 6.83, 9.66], [-0.0, 2.28, 11.94], [-4.83, 4.55, 11.94], [0.0, 0.01, 14.23], [1.61, 2.29, 14.21], [0.02, 2.28, 16.58], [-4.84, 4.54, 16.48], [-3.21, 9.03, 19.03], [-4.81, 6.8, 18.74], [-3.21, 2.28, 7.31], [1.62, 4.55, 7.54], [0.0, 4.55, 9.61], [-1.61, 2.27, 9.66], [-3.22, 2.28, 11.94], [1.61, 4.55, 11.94], [0.0, 4.54, 14.22], [-1.61, 2.27, 14.21], [0.01, 6.82, 16.48], [1.61, 4.58, 16.55], [-0.03, 4.77, 18.88], [-1.48, 2.36, 18.7], [-2.2, 3.35, 32.97], [-0.59, 5.63, 33.01], [-3.02, 5.61, 31.86], [-4.6, 3.37, 31.86], [-0.59, 5.63, 30.42], [-2.2, 3.35, 30.41], [-4.62, 3.35, 29.05], [-3.0, 5.63, 29.05], [-2.2, 3.35, 27.68], [-0.59, 5.63, 27.68], [-3.01, 5.63, 26.31], [-4.62, 3.35, 26.31], [-0.59, 5.62, 24.91], [-2.2, 3.35, 24.92], [-4.61, 3.34, 23.6], [-3.02, 5.62, 23.59], [-2.2, 3.41, 22.09], [-0.6, 5.6, 22.21], [-2.92, 5.8, 20.9], [-4.57, 3.41, 20.89], [-5.42, 5.63, 32.97], [-3.81, 7.9, 33.01], [0.2, 3.34, 31.86], [-1.38, 1.09, 31.86], [-3.81, 7.91, 30.42], [-5.42, 5.63, 30.41], [-1.4, 1.07, 29.05], [0.22, 3.36, 29.05], [-5.42, 5.63, 27.68], [-3.81, 7.91, 27.68], [0.21, 3.35, 26.31], [-1.4, 1.08, 26.31], [-3.81, 7.92, 24.91], [-5.42, 5.63, 24.93], [-1.4, 1.09, 23.61], [0.21, 3.35, 23.59], [-5.39, 5.58, 22.14], [-3.84, 7.92, 22.23], [0.2, 3.18, 20.9], [1.74, 5.57, 20.94]], "relaxed_positions_A": [[-3.21, 6.83, 7.31], [-1.6, 4.55, 7.54], [-3.22, 4.55, 9.61], [-1.61, 6.83, 9.66], [-3.22, 6.83, 11.94], [-1.61, 4.55, 11.94], [-3.22, 4.55, 14.21], [-1.62, 6.83, 14.19], [-3.25, 6.82, 16.49], [-1.61, 4.55, 16.42], [-3.25, 4.43, 18.74], [-1.73, 6.75, 18.58], [0.01, 2.28, 7.31], [-4.82, 4.55, 7.54], [-6.44, 4.55, 9.61], [-4.83, 6.83, 9.66], [0.0, 2.28, 11.94], [-4.83, 4.55, 11.94], [-0.01, 0.0, 14.23], [1.6, 2.28, 14.2], [0.01, 2.28, 16.56], [-4.85, 4.53, 16.46], [-3.25, 8.97, 19.01], [-4.83, 6.79, 18.74], [-3.21, 2.28, 7.31], [1.62, 4.55, 7.54], [0.0, 4.55, 9.61], [-1.61, 2.27, 9.66], [-3.22, 2.28, 11.94], [1.61, 4.55, 11.94], [-0.01, 4.54, 14.22], [-1.61, 2.27, 14.2], [0.01, 6.82, 16.47], [1.6, 4.57, 16.51], [-0.03, 4.75, 18.84], [-1.46, 2.38, 18.72], [-2.17, 3.37, 32.94], [-0.57, 5.65, 32.98], [-2.99, 5.63, 31.84], [-4.58, 3.39, 31.84], [-0.57, 5.65, 30.39], [-2.18, 3.37, 30.39], [-4.59, 3.37, 29.03], [-2.98, 5.65, 29.02], [-2.18, 3.37, 27.65], [-0.57, 5.65, 27.65], [-2.98, 5.65, 26.28], [-4.59, 3.37, 26.28], [-0.57, 5.64, 24.88], [-2.17, 3.37, 24.92], [-4.58, 3.36, 23.59], [-2.99, 5.64, 23.58], [-2.18, 3.44, 22.08], [-0.57, 5.62, 22.21], [-2.9, 5.82, 20.88], [-4.57, 3.42, 20.88], [-5.39, 5.65, 32.94], [-3.79, 7.92, 32.98], [0.23, 3.35, 31.84], [-1.36, 1.11, 31.84], [-3.79, 7.92, 30.39], [-5.4, 5.65, 30.39], [-1.37, 1.09, 29.03], [0.24, 3.37, 29.02], [-5.4, 5.65, 27.65], [-3.79, 7.92, 27.65], [0.24, 3.37, 26.28], [-1.37, 1.1, 26.28], [-3.79, 7.93, 24.88], [-5.4, 5.65, 24.92], [-1.37, 1.1, 23.59], [0.23, 3.39, 23.58], [-5.36, 5.6, 22.12], [-3.81, 7.94, 22.22], [0.25, 3.21, 20.88], [1.76, 5.61, 20.91]], "largest_force_eV_per_A": 0.026}, "run_times": ["structure search with the learned potential PET-MAD and D3 (76 atoms): 155 s on 16 vCPUs (AMD EPYC).", "r²SCAN+rVV10 relaxation of a slab in our DFT code, 5 runs (36 to 76 atoms): 61 to 535 s each on 16 vCPUs (AMD EPYC, Intel Xeon).", "r²SCAN+rVV10 single point of a slab in our DFT code, 5 runs (36 to 76 atoms): 33 to 208 s each on 16 vCPUs (AMD EPYC, Intel Xeon)."]}